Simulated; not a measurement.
{"formula": "C18H24N10O12Zn", "space_group": "P-1", "property": "electric field gradients and quadrupole couplings", "method": {"name": "r²SCAN+rVV10", "program": "dft", "known_error": "In our tests on 74 crystals, 83 quadrupole couplings of various elements lay typically 10% from the measured ones, and within 25% four times in five, though small ones can be far off."}, "notes": ["The gradients are for atoms at rest. Vzz is the tensor's principal value of largest size. A coupling is the size of eQVzz/h, for the isotope's tabulated quadrupole moment Q (Stone, IAEA, INDC(NDS)-0833, 2021). A site's number counts its element's sites in the structure's order.", "Our tests had no ²H, and no ¹⁴N in a molecule. Where water or a CH₃, NH₃ or NH₄ group turns, a measured coupling is an average, and can be far smaller.", "The remaining notes are on the crystal's structure and ground state.", "In a crystal of molecules, the gap in r²SCAN+rVV10 was typically 35 to 45% narrower than by G₀W₀ in our tests."], "structure": {"cell": {"a": 7.232, "b": 6.972, "c": 12.713, "alpha": 85.78, "beta": 83.56, "gamma": 65.4}, "sites": [["Zn", "1a", 0, 0, 0], ["C", "2i", 0.1764, 0.8522, 0.325], ["C", "2i", 0.1852, 0.9092, 0.2093], ["C", "2i", 0.26, 0.3888, 0.1738], ["C", "2i", 0.3144, 0.3031, 0.3657], ["C", "2i", 0.2994, 0.691, 0.6651], ["C", "2i", 0.3894, 0.3444, 0.2648], ["C", "2i", 0.3782, 0.7327, 0.5653], ["C", "2i", 0.4295, 0.2637, 0.451], ["C", "2i", 0.4171, 0.6531, 0.7497], ["O", "2i", 0.0323, 0.934, 0.1626], ["O", "2i", 0.0783, 0.407, 0.1942], ["O", "2i", 0.0443, 0.6964, 0.9793], ["O", "2i", 0.3163, 0.9364, 0.9666], ["O", "2i", 0.3405, 0.4066, 0.0825], ["O", "2i", 0.345, 0.9251, 0.1708], ["N", "2i", 0.0219, 0.8227, 0.3839], ["N", "2i", 0.0775, 0.7736, 0.4801], ["N", "2i", 0.262, 0.2073, 0.7815], ["N", "2i", 0.2626, 0.7744, 0.4768], ["N", "2i", 0.3293, 0.8219, 0.382], ["H", "2i", 0.0025, 0.6515, 0.9176], ["H", "2i", 0.1566, 0.5755, 0.0105], ["H", "2i", 0.1463, 0.3563, 0.7928], ["H", "2i", 0.1641, 0.303, 0.3776], ["H", "2i", 0.1495, 0.6891, 0.6771], ["H", "2i", 0.2181, 0.1394, 0.7263], ["H", "2i", 0.2738, 0.1195, 0.8516], ["H", "2i", 0.3441, 0.9537, 0.0393], ["H", "2i", 0.3715, 0.2312, 0.5293], ["H", "2i", 0.3581, 0.6207, 0.8279], ["H", "2i", 0.4033, 0.2064, 0.7601], ["H", "2i", 0.4249, 0.7972, 0.9472]], "relaxed_in": "r²SCAN+rVV10", "starting_structure": "a measured one from the Crystallography Open Database"}, "values": {"sites": {"Zn": {"Vzz_1e21_V_per_m2": -2.94, "asymmetry": 0.31, "isotope": "67Zn", "quadrupole_coupling_size_MHz": 8.67, "highest_NQR_line_MHz": 2.55}, "C1": {"Vzz_1e21_V_per_m2": -2.05, "asymmetry": 0.45}, "C2": {"Vzz_1e21_V_per_m2": 3.18, "asymmetry": 0.07}, "C3": {"Vzz_1e21_V_per_m2": 3.74, "asymmetry": 0.24}, "C4": {"Vzz_1e21_V_per_m2": 3.65, "asymmetry": 0.11}, "C5": {"Vzz_1e21_V_per_m2": 2.7, "asymmetry": 0.37}, "C6": {"Vzz_1e21_V_per_m2": 2.75, "asymmetry": 0.29}, "C7": {"Vzz_1e21_V_per_m2": -3.34, "asymmetry": 0.51}, "C8": {"Vzz_1e21_V_per_m2": 2.64, "asymmetry": 0.39}, "C9": {"Vzz_1e21_V_per_m2": 3.36, "asymmetry": 0.08}, "O1": {"Vzz_1e21_V_per_m2": -11.8, "asymmetry": 0.7, "isotope": "17O", "quadrupole_coupling_size_MHz": 7.3, "highest_NQR_line_MHz": 2.03}, "O2": {"Vzz_1e21_V_per_m2": -12.7, "asymmetry": 0.62, "isotope": "17O", "quadrupole_coupling_size_MHz": 7.87, "highest_NQR_line_MHz": 2.22}, "O3": {"Vzz_1e21_V_per_m2": -13.8, "asymmetry": 0.61, "isotope": "17O", "quadrupole_coupling_size_MHz": 8.55, "highest_NQR_line_MHz": 2.41}, "O4": {"Vzz_1e21_V_per_m2": -11.6, "asymmetry": 0.75, "isotope": "17O", "quadrupole_coupling_size_MHz": 7.15, "highest_NQR_line_MHz": 1.97}, "O5": {"Vzz_1e21_V_per_m2": -12.5, "asymmetry": 0.52, "isotope": "17O", "quadrupole_coupling_size_MHz": 7.74, "highest_NQR_line_MHz": 2.21}, "O6": {"Vzz_1e21_V_per_m2": -12.2, "asymmetry": 0.53, "isotope": "17O", "quadrupole_coupling_size_MHz": 7.54, "highest_NQR_line_MHz": 2.15}, "N1": {"Vzz_1e21_V_per_m2": -9.36, "asymmetry": 0.22, "Vzz_axis": "at 65° to its shortest bond (to N)", "isotope": "14N", "quadrupole_coupling_size_MHz": 4.62, "highest_NQR_line_MHz": 3.72}, "N2": {"Vzz_1e21_V_per_m2": -8.95, "asymmetry": 0.7, "Vzz_axis": "at 46° to its shortest bond (to N)", "isotope": "14N", "quadrupole_coupling_size_MHz": 4.42, "highest_NQR_line_MHz": 4.09}, "N3": {"Vzz_1e21_V_per_m2": 0.78, "asymmetry": 0.72, "Vzz_axis": "towards a neighbouring H", "isotope": "14N", "quadrupole_coupling_size_MHz": 0.385, "highest_NQR_line_MHz": 0.358}, "N4": {"Vzz_1e21_V_per_m2": -5.21, "asymmetry": 0.76, "Vzz_axis": "at 90° to its shortest bond (to N)", "isotope": "14N", "quadrupole_coupling_size_MHz": 2.58, "highest_NQR_line_MHz": 2.42}, "N5": {"Vzz_1e21_V_per_m2": -9.45, "asymmetry": 0.46, "Vzz_axis": "along a", "isotope": "14N", "quadrupole_coupling_size_MHz": 4.67, "highest_NQR_line_MHz": 4.04}, "H1": {"Vzz_1e21_V_per_m2": 3.15, "asymmetry": 0.14, "isotope": "2H", "quadrupole_coupling_size_MHz": 0.218, "highest_NQR_line_MHz": 0.171}, "H2": {"Vzz_1e21_V_per_m2": 2.98, "asymmetry": 0.14, "isotope": "2H", "quadrupole_coupling_size_MHz": 0.206, "highest_NQR_line_MHz": 0.162}, "H3": {"Vzz_1e21_V_per_m2": 2.65, "asymmetry": 0.02, "isotope": "2H", "quadrupole_coupling_size_MHz": 0.183, "highest_NQR_line_MHz": 0.138}, "H4": {"Vzz_1e21_V_per_m2": 2.85, "asymmetry": 0.03, "isotope": "2H", "quadrupole_coupling_size_MHz": 0.197, "highest_NQR_line_MHz": 0.149}, "H5": {"Vzz_1e21_V_per_m2": 2.79, "asymmetry": 0.05, "isotope": "2H", "quadrupole_coupling_size_MHz": 0.193, "highest_NQR_line_MHz": 0.147}, "H6": {"Vzz_1e21_V_per_m2": 3.23, "asymmetry": 0.01, "isotope": "2H", "quadrupole_coupling_size_MHz": 0.223, "highest_NQR_line_MHz": 0.168}, "H7": {"Vzz_1e21_V_per_m2": 2.63, "asymmetry": 0.01, "isotope": "2H", "quadrupole_coupling_size_MHz": 0.182, "highest_NQR_line_MHz": 0.137}, "H8": {"Vzz_1e21_V_per_m2": 2.91, "asymmetry": 0.14, "isotope": "2H", "quadrupole_coupling_size_MHz": 0.201, "highest_NQR_line_MHz": 0.158}, "H9": {"Vzz_1e21_V_per_m2": 2.9, "asymmetry": 0.05, "isotope": "2H", "quadrupole_coupling_size_MHz": 0.2, "highest_NQR_line_MHz": 0.153}, "H10": {"Vzz_1e21_V_per_m2": 2.81, "asymmetry": 0.05, "isotope": "2H", "quadrupole_coupling_size_MHz": 0.195, "highest_NQR_line_MHz": 0.148}, "H11": {"Vzz_1e21_V_per_m2": 3.06, "asymmetry": 0.05, "isotope": "2H", "quadrupole_coupling_size_MHz": 0.211, "highest_NQR_line_MHz": 0.161}, "H12": {"Vzz_1e21_V_per_m2": 3.14, "asymmetry": 0.12, "isotope": "2H", "quadrupole_coupling_size_MHz": 0.217, "highest_NQR_line_MHz": 0.169}}}, "ground_state": {"method": "r²SCAN+rVV10", "program": "dft", "energy_above_hull_meV_per_atom": 182, "magnetic_order": "none"}, "notes_on_the_results": {"notes": ["By Löwdin's projections, N1's p orbital along the axis of Vzz holds 1.55 electrons, and the two across it 1.09 each on average; N2's p orbital along the axis of Vzz holds 1.47 electrons, and the two across it 1.06 each on average; N5's p orbital along the axis of Vzz holds 1.54 electrons, and the two across it 1.10 each on average. These counts move charge from anions to cations, so they compare only between sites with like neighbours, and to about 0.03 electron. In our tests such counts followed large changes of a gradient, but not always those of about 10%."]}, "run_times": {"this_property": ["r²SCAN+rVV10 single point with electric field gradients (65 atoms, 80 k-points): 24 s on 16 vCPUs (AMD EPYC).", "r²SCAN+rVV10 single point (65 atoms, 80 k-points): 59 s on 16 vCPUs (Intel Xeon).", "Together these used 22 vCPU-minutes."]}}